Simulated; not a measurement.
{"formula": "LiGdF4", "space_group": "I4_1/a", "property": "the electronic and static permittivities, Born charges and optical vibrations at Γ", "method": {"name": "the dielectric response, starting from the crystal as relaxed in r²SCANh", "program": "our DFT code", "run_in": "r²SCAN, with HSE06's ε∞", "as_run": ["A magnet's response isn't set up here in r²SCANh, so the crystal was relaxed again in r²SCAN. Its cell is then 0.3% larger, and its gap on the k-mesh is 6.59 eV."], "in_general": "Perturbation theory gives the electronic permittivity and, except in most magnets, the Born charges. Where it can't take the ground state's functional, another stands in. Harmonic vibrations give the ions' part. Against measurements, r²SCAN's electronic permittivity was typically 5% off (HSE06's 2%), at worst 31% high or 66% low, and the top frequency 3%. Across 120 crystals, r²SCAN's static permittivity was typically 4% off below 20, and 21% above. Our DFT code gives the electrons' response and force constants. A repeat uses VASP. Our own scripts take slopes where runs give only forces or Berry phases, impose symmetry and sum rules, find the modes, and apply Gonze and Lee's formulas.", "caveats": ["Our DFT code calculated the vibrations at Γ and the Born charges in r²SCAN, from the forces and the Berry phases with atoms moved, for the relaxed crystal, in its magnetic order. Perturbation theory here doesn't take that functional with spin, so the electronic permittivity is HSE06's, on the same structure. In our tests HSE06's electronic permittivity was 5% below the measured one in MnO, and 7 to 25% below PBEsol+U's in four oxides."]}, "notes": ["A magnet's response isn't set up here in r²SCANh, so the crystal was relaxed again in r²SCAN. Its cell is then 0.3% larger, and its gap on the k-mesh is 6.59 eV.", "Our DFT code calculated the vibrations at Γ and the Born charges in r²SCAN, from the forces and the Berry phases with atoms moved, for the relaxed crystal, in its magnetic order. Perturbation theory here doesn't take that functional with spin, so the electronic permittivity is HSE06's, on the same structure. In our tests HSE06's electronic permittivity was 5% below the measured one in MnO, and 7 to 25% below PBEsol+U's in four oxides."], "structure": {"origin_choice": 2, "cell": {"a": 5.2, "c": 10.951}, "sites": [["Li", "4a", 0, 0.25, 0.125], ["Gd", "4b", 0, 0.25, 0.625], ["F", "16f", 0.1597, 0.0287, 0.7947]], "relaxed_in": "r²SCANh", "starting_structure": "a calculated one, made by putting other elements into a structure from the Materials Project or the Crystallography Open Database and relaxing it with the learned potential PET-OMat"}, "values": {"electronic_permittivity": "2.23 (in HSE06, on the structure from r²SCAN)", "static_permittivity": 8.0, "refractive_index": "1.493 (in HSE06, on the structure from r²SCAN)", "birefringence": "0.034 (in HSE06, on the structure from r²SCAN)", "lowest_optical_vibration_at_Γ_in_cm⁻¹": "119 (in r²SCAN)", "highest_vibration_at_Γ_without_the_longitudinal_shift_in_cm⁻¹": "463 (in r²SCAN)", "highest_vibration_at_Γ_with_the_longitudinal_shift_in_cm⁻¹": 574}, "notes_on_the_results": {"notes": ["Electronic permittivity ε∞, with the ions held: 2.20 in the plane of a and b and 2.30 along c, with a mean of 2.23. Well below the gap and above the vibrations, the mean gives a refractive index of 1.493, and the birefringence is 0.034, with the higher index for a field along c.", "Born charges in e, as means over directions: Li +1.11, Gd +3.67, F −1.19 (principal values −1.66, −1.19 and −0.74).", "Static permittivity, with the ions free and the cell held: 7.96 in the plane of a and b and 7.99 along c, with a mean of 7.97. Of the 5.74 that the ions add to the mean, 1.93 comes from the vibration at 128 cm⁻¹ (kinetic energy 90% F), 1.00 from that at 194 cm⁻¹ (85% F and 12% Gd) and 0.94 from that at 273 cm⁻¹ (75% F and 19% Gd). The polar vibrations' mean frequency, weighted by what each adds and taken over inverse squares, is 182 cm⁻¹.", "Optical vibrations at Γ, without the longitudinal shift, run from 119 to 463 cm⁻¹, and number 33. The lowest one's kinetic energy is 69% Gd and 30% F, and the highest one's 72% Li and 28% F. With the field that a long polar wave brings, the highest frequency in any direction is 574 cm⁻¹, and that vibration's kinetic energy is 61% Li and 35% F.", "For comparison, the crystal was relaxed again and calculated wholly in PBEsol. Its volume there is 0.5% smaller. That gives a mean electronic permittivity of 2.47 and a static one of 8.70, with the lowest vibration at 119 cm⁻¹."]}, "run_times": {"this_calculation": ["Our DFT code, r²SCAN single point, 2 runs (12 atoms, spin-polarised): 7 s (75 k-points) and 13 s (245 k-points) on 4 vCPUs (AMD EPYC).", "Our DFT code, r²SCAN relaxation (12 atoms, 75 k-points, spin-polarised, 5 steps): 7 s on 16 vCPUs (AMD EPYC).", "Our DFT code, r²SCAN single point with band energies, 2 runs (12 atoms, 245 k-points, spin-polarised): 15 s (bands at 82 k-points) and 30 s (bands at 36 k-points) on 16 vCPUs.", "Our DFT code, r²SCAN finite-difference Γ-point phonons with their ground state (12 atoms, 75 k-points, spin-polarised): 9.2 min on 16 vCPUs (Intel Xeon).", "Our DFT code, r²SCAN single point with Berry-phase polarisation, 3 runs (12 atoms, 5×5×5 k-mesh, spin-polarised): 30 to 44 s each on 4 vCPUs (AMD EPYC), summing to 2.0 min.", "Our DFT code, r²SCAN single point with Berry-phase polarisation, 8 runs (12 atoms, 5×5×5 k-mesh, spin-polarised): 21 to 75 s each on 16 vCPUs (AMD EPYC), summing to 4.5 min.", "Our DFT code, HSE06 single point (12 atoms, 16 k-points, spin-polarised): 17 s on 16 vCPUs (Intel Xeon).", "Our DFT code, HSE06 DFPT permittivity and Born charges with their ground state (12 atoms, 16 k-points, spin-polarised): 5.8 min on 16 vCPUs (AMD EPYC).", "Our DFT code, PBEsol single point, 2 runs (12 atoms, spin-polarised): 6 s (75 k-points) and 11 s (245 k-points) on 4 vCPUs (AMD EPYC).", "Our DFT code, PBEsol relaxation (12 atoms, 75 k-points, spin-polarised, 5 steps): 7 s on 4 vCPUs (AMD EPYC).", "Our DFT code, PBEsol single point with band energies (12 atoms, 245 k-points, bands at 82 k-points, spin-polarised): 22 s on 16 vCPUs (Intel Xeon).", "Our DFT code, PBEsol single point with band energies (12 atoms, 245 k-points, bands at 26 k-points, spin-polarised): 12 s on 4 vCPUs (AMD EPYC).", "Our DFT code, PBEsol DFPT Γ-point phonons, permittivity and Born charges with their ground state (12 atoms, 75 k-points, spin-polarised): 2.3 min on 16 vCPUs (Intel Xeon).", "Together these used 6.4 vCPU-hours."]}}